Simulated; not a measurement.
{"formula": "AuICl4", "space_group": "C2/c", "property": "Bader charges", "method": {"name": "r²SCAN+rVV10, with Bader's analysis of the density", "program": "our DFT code", "known_error": "In our tests on over 100 crystals, our DFT code's and VASP's mean charges of an element differed by 0.01 e in the median, and by about 0.3 e at most, in perchlorates, where our DFT code's match a calculation with all the electrons."}, "notes": ["Sites are numbered by element in the order of the structure's list, and are given only where an element's atoms differ by 0.05 e or more.", "A Bader charge is not an oxidation state: in a salt it's usually smaller, and in an alloy it also counts how the atoms share the space.", "Our own script averages the atoms' charges, and gives any maximum of the density on a bond between two like atoms of a non-metal or metalloid to those atoms.", "The values leave out spin–orbit coupling."], "caution": "The crystal's structure or ground state is in some doubt; see the notes after the results.", "values": {"mean_charges_e": {"Au": 0.83, "I": 0.47, "Cl": -0.33}, "charges_of_unlike_sites_e": {"Cl1": -0.36, "Cl2": -0.29}, "mean_basin_volumes_Å3": {"Au": 18.8, "I": 42.8, "Cl": 28.8}}, "structure": {"cell": {"a": 7.72, "b": 13.245, "c": 7.225, "beta": 87.83}, "sites": [["Au", "4e", 0, 0.0342, 0.25], ["I", "4e", 0, 0.6435, 0.25], ["Cl", "8f", 0.1927, 0.085, 0.8406], ["Cl", "8f", 0.1813, 0.1636, 0.3494]], "relaxed_in": "r²SCAN+rVV10", "starting_structure": "a calculated one from the Alexandria database"}, "ground_state": {"method": "r²SCAN+rVV10", "program": "our DFT code", "energy_above_hull_meV_per_atom": 24, "magnetic_order": "none"}, "notes_on_the_results": {"notes": ["The basins leave out 4% of the cell, where the density is under 0.001 electrons per bohr³.", "The remaining notes are on the crystal's structure and ground state.", "In our tests on compounds of Rh, Ir, Pd, Pt or Au with oxygen or a halogen, so narrow a gap in r²SCAN+rVV10 was typically 45 to 65% narrower than HSE06's, which may itself be too wide."]}, "run_times": {"this_property": ["Our DFT code, r²SCAN+rVV10 single point with Bader charges (12 atoms, 5×5×5 k-mesh): 22 s on 16 vCPUs (Intel Xeon)."]}}